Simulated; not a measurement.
{"formula": "ZnInAlO4", "space_group": "Cmcm", "property": "phonon spectrum", "method": {"name": "harmonic phonons by finite displacements in r²SCAN", "program": "The DFT code for the forces and phonopy 4.13 for the interpolation, with our own scripts for the force constants and sums", "known_error": "In our tests of r²SCAN on insulators without moments, the highest optical frequency at Γ, without any longitudinal shift, was typically 1.3% from the measured one (91 crystals) and the entropy at 298 K 1.2% (62), with nine in ten within about 6 and 4%, but one soft polar mode was 30% too low."}, "notes": ["The force constants are from frozen waves at 6 distinct wavevectors, on a superlattice that is at least 10 Å across.", "The LO–TO splitting is from Born charges and ε∞ found by perturbation theory with r²SCAN.", "The optical frequencies at Γ are without the shift of the longitudinal modes.", "The sums over the modes are given whether or not the crystal survives to each temperature, and leave out anharmonicity and thermal expansion.", "An instability between the calculated wavevectors could be missed, as could a weak one to a uniform strain.", "The Debye temperature is that of a Debye spectrum with the same mean frequency, and can lie far from the usual one, which rests on the sound waves.", "The dispersion's lines are in the reciprocal axes of the conventional cell, and run from Γ up to the wave that doubles the primitive cell. A point with * is interpolated, which is least sure for the lowest branches, and can make a real mode imaginary. At ζ = 0 the longitudinal modes have their shift for that direction.", "Wavevectors q are in the reciprocal axes of the conventional cell. After ≡ comes the shortest equivalent one.", "The remaining notes are on the crystal's structure and ground state.", "The gap of an oxide of Zn, Cd, In or tetravalent Sn in r²SCAN is often half the real one."], "structure": {"cell": {"a": 5.771, "b": 8.797, "c": 6.348}, "sites": [["Zn", "4c", 0, 0.3353, 0.25], ["In", "4a", 0, 0, 0], ["Al", "4c", 0, 0.6494, 0.25], ["O", "8f", 0, 0.2409, 0.5213], ["O", "8g", 0.2355, 0.5143, 0.25]], "relaxed_in": "r²SCAN", "starting_structure": "a calculated one from the Alexandria database"}, "values": {"has_imaginary_modes": false, "highest_frequency_cm-1": 865, "optical_frequencies_at_gamma_cm-1": [80, 109, 124, 127, 130, 160, 163, 164, 195, 215, 240, 243, 290, 312, 316, 328, 336, 344, 358, 359, 364, 425, 426, 427, 432, 477, 511, 517, 532, 549, 566, 608, 618, 682, 701, 753, 775, 783, 790], "highest_longitudinal_frequency_at_gamma_cm-1": 865, "frequencies_at_zone_boundary_cm-1": {"q = (0, 0, 1/2)": [67, 67, 92, 92, 130, 130, 172, 172, 174, 174, 180, 180, 213, 213, 284, 284, 313, 313, 317, 317, 340, 340, 388, 388, 408, 408, 435, 435, 487, 487, 543, 543, 578, 578, 613, 613, 692, 692, 751, 751, 845, 845], "q = (1, 0, 0) ≡ (0, 1, 0)": [70, 81, 105, 112, 121, 123, 127, 131, 137, 143, 155, 175, 190, 238, 282, 289, 306, 316, 318, 335, 340, 354, 359, 368, 420, 430, 442, 447, 460, 515, 523, 546, 567, 608, 613, 623, 712, 712, 769, 777, 778, 822], "q = (1/2, 1/2, 0)": [76, 95, 98, 103, 117, 118, 130, 147, 154, 161, 179, 206, 241, 260, 268, 269, 298, 317, 333, 346, 352, 357, 367, 404, 418, 424, 430, 446, 473, 483, 535, 535, 546, 578, 656, 664, 689, 709, 772, 776, 778, 800], "q = (1, 0, 1/2) ≡ (0, 1, 1/2)": [84, 84, 117, 117, 128, 128, 152, 152, 171, 171, 174, 174, 222, 222, 281, 281, 317, 317, 330, 330, 340, 340, 370, 370, 411, 411, 420, 420, 482, 482, 537, 537, 594, 594, 618, 618, 715, 715, 771, 771, 808, 808], "q = (1/2, 1/2, 1/2)": [98, 98, 131, 131, 133, 133, 147, 147, 179, 179, 206, 206, 247, 247, 278, 278, 299, 299, 328, 328, 337, 337, 397, 397, 415, 415, 440, 440, 460, 460, 539, 539, 569, 569, 666, 666, 691, 691, 756, 756, 817, 817]}, "dispersion_cm-1": {"(ζ, 0, 0)": {"ζ = 0": [0, 0, 0, 80, 109, 127, 130, 157, 160, 163, 164, 215, 240, 243, 247, 290, 312, 316, 328, 344, 346, 358, 359, 413, 425, 426, 427, 432, 477, 511, 517, 532, 549, 566, 608, 682, 701, 746, 753, 775, 783, 790], "ζ = 1/2*": [71, 82, 101, 107, 111, 114, 119, 143, 144, 170, 191, 213, 255, 262, 263, 269, 316, 320, 329, 335, 339, 361, 364, 403, 409, 424, 427, 440, 486, 490, 527, 545, 546, 579, 651, 673, 676, 721, 775, 775, 779, 789], "ζ = 1": [70, 81, 105, 112, 121, 123, 127, 131, 137, 143, 155, 175, 190, 238, 282, 289, 306, 316, 318, 335, 340, 354, 359, 368, 420, 430, 442, 447, 460, 515, 523, 546, 567, 608, 613, 623, 712, 712, 769, 777, 778, 822]}, "(0, ζ, 0)": {"ζ = 0": [0, 0, 0, 80, 109, 124, 127, 130, 160, 163, 164, 195, 216, 240, 243, 290, 316, 328, 336, 344, 356, 358, 359, 364, 425, 426, 427, 432, 511, 515, 517, 532, 549, 608, 618, 623, 696, 701, 753, 775, 783, 851], "ζ = 1/2*": [54, 65, 83, 106, 124, 126, 132, 135, 149, 152, 158, 175, 187, 234, 262, 286, 316, 320, 332, 339, 346, 356, 363, 369, 423, 426, 436, 452, 467, 517, 519, 534, 562, 610, 619, 622, 701, 711, 759, 776, 780, 838], "ζ = 1": [70, 81, 105, 112, 121, 123, 127, 131, 137, 143, 155, 175, 190, 238, 282, 289, 306, 316, 318, 335, 340, 354, 359, 368, 420, 430, 442, 447, 460, 515, 523, 546, 567, 608, 613, 623, 712, 712, 769, 777, 778, 822]}, "(0, 0, ζ)": {"ζ = 0": [0, 0, 0, 80, 109, 124, 127, 131, 160, 163, 167, 195, 215, 240, 243, 290, 312, 316, 336, 344, 358, 359, 364, 366, 425, 426, 427, 464, 477, 511, 517, 549, 566, 570, 608, 618, 682, 701, 753, 783, 790, 865], "ζ = 1/4*": [33, 49, 94, 99, 124, 125, 134, 135, 157, 170, 185, 189, 214, 224, 257, 297, 311, 313, 330, 339, 348, 352, 356, 387, 417, 421, 426, 459, 470, 504, 529, 547, 572, 575, 610, 617, 685, 699, 752, 761, 818, 860], "ζ = 1/2": [67, 67, 92, 92, 130, 130, 172, 172, 174, 174, 180, 180, 213, 213, 284, 284, 313, 313, 317, 317, 340, 340, 388, 388, 408, 408, 435, 435, 487, 487, 543, 543, 578, 578, 613, 613, 692, 692, 751, 751, 845, 845]}}, "density_of_states": {"bin_width_cm-1": 50, "percent_of_modes": [0, 5, 13, 9, 5, 5, 13, 6, 10, 5, 6, 4, 3, 4, 3, 6, 3, 0]}, "mean_frequency_cm-1": 383, "mean_frequency_by_element_cm-1": {"Zn": 180, "In": 176, "Al": 468, "O": 465}, "debye_temperature_of_the_mean_frequency_K": 735, "widest_gap_cm-1": 0, "zero_point_energy_meV_per_atom": 71.3, "vibrational_free_energy_meV_per_atom": {"50 K": 71, "100 K": 70, "200 K": 61, "298 K": 46, "600 K": -36, "1000 K": -200}, "vibrational_entropy_J_per_K_mol_atoms": {"50 K": 1.1, "100 K": 4.4, "200 K": 11.8, "298 K": 18.3, "600 K": 33.0, "1000 K": 45.0}, "isochoric_heat_capacity_J_per_K_mol_atoms": {"50 K": 2.6, "100 K": 7.3, "200 K": 14.4, "298 K": 18.4, "600 K": 22.9, "1000 K": 24.1}, "isochoric_specific_heat_at_298_K_J_per_g_K": 0.476, "mean_on_site_force_constant_N_per_m": {"Zn": 176, "In": 274, "Al": 424, "O": 237}, "rms_displacement_along_one_axis_at_298_K_Å": {"Zn": 0.085, "In": 0.064, "Al": 0.065, "O": 0.077}, "rms_displacement_along_one_axis_at_0_K_Å": {"Zn": 0.043, "In": 0.032, "Al": 0.043, "O": 0.054}, "rms_displacement_by_axis_at_298_K_Å": {"Zn": {"a": 0.103, "b": 0.072, "c": 0.075}, "In": {"a": 0.07, "b": 0.063, "c": 0.058}, "Al": {"a": 0.067, "b": 0.061, "c": 0.066}, "O": {"a": 0.085, "b": 0.071, "c": 0.073}}}, "ground_state": {"method": "r²SCAN", "program": "dft", "energy_above_hull_meV_per_atom": 92, "magnetic_order": "none"}, "notes_on_the_results": {"notes": ["The zone's boundary is listed only where a wave doubles the cell. The softest mode there has 42% of its kinetic energy on In, 39% on Zn and 13% on O, and moves the atoms mostly along a. Zn moves furthest.", "The spectrum has no gap wider than 6 cm⁻¹."]}, "run_times": {"this_property": ["r²SCAN single point (14 atoms, 192 k-points): 9 s on 4 vCPUs (AMD EPYC).", "r²SCAN single point, 63 runs: from 8 s (14 atoms, 192 k-points) to 55 s (28 atoms, 96 k-points) on 16 vCPUs (AMD EPYC), summing to 19 min.", "r²SCAN DFPT permittivity and Born charges with their ground state (14 atoms, 90 k-points, further k-points of its own for the field's response): 35 s on 4 vCPUs (AMD EPYC 9R45).", "phonopy, phonon spectrum and thermal properties from given force constants (14 atoms): 7 s on 4 vCPUs (Intel Xeon).", "phonopy, phonon density of states from given force constants (14 atoms): 3 s on 4 vCPUs (Intel Xeon).", "phonopy, phonon dispersion from given force constants (14 atoms): 2 s on 4 vCPUs (Intel Xeon).", "Together these used 5.3 vCPU-hours."]}}